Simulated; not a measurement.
{"formula": "Ba3BiN", "space_group": "P6_3/mmc", "property": "Seebeck coefficient against doping and temperature", "of": {"carriers": "electrons"}, "method": {"name": "Boltzmann equation at a constant relaxation time, on r²SCAN's bands with spin–orbit coupling and without rVV10", "program": "The DFT code and BoltzTraP2 26.3.1", "known_error": "In our tests on 18 doped crystals with gaps under 1 eV in r²SCAN, it missed 76 measured coefficients by 24 μV/K in the median, and nine in ten by under 100."}, "notes": ["BoltzTraP2 interpolated the bands from 48 k-points that symmetry leaves distinct, and misses further points near the edges by about 2 meV.", "Each mass is that of one parabolic band with as many electrons and the same conductivity or Seebeck coefficient. Those are of the electrons alone, and count the undoped crystal's own among them.", "The values without an axis are for grains of all orientations side by side.", "While one sign of carrier conducts, the coefficient depends on how the relaxation time changes with energy, and not on its length. The second set of values has scattering in proportion to the density of states, which in doped crystals missed measurements by more, nearly always falling short, and sometimes had the wrong sign.", "Doping only moves the Fermi level in the static crystal's bands, which is crude at 10²¹ per cm³. Phonon drag and polarons are left out, and whether the crystal can be so doped or so heated isn't calculated.", "The remaining notes are on the crystal's structure and ground state.", "Without spin–orbit coupling, the gap in r²SCAN+rVV10 of a compound of Pb, Bi or Po can be far wider than the real one, as it is in PbTe and Bi₂Te₃.", "With spin–orbit coupling a gap in r²SCAN+rVV10 is usually too narrow, so it needn't be nearer the real one than the gap without."], "caution": "Some of these results are doubtful; see the notes after them.", "values": {"net_doping_per_cm3": [1e+18, 1e+19, 1e+20, 1e+21], "seebeck_coefficient_microvolt_per_K": {"300 K": [-447, -262, -114, -49], "600 K": [-574, -379, -201, -92], "900 K": [-342, -452, -270, -128]}, "seebeck_coefficient_with_scattering_by_density_of_states_microvolt_per_K": {"300 K": [-332, -157, -57, 1], "600 K": [-465, -275, -111, -13], "900 K": [-21, -333, -164, -34]}, "seebeck_coefficient_by_axis_microvolt_per_K": {"a": {"300 K": [-444, -260, -112, -44], "600 K": [-568, -373, -194, -84], "900 K": [-350, -443, -260, -119]}, "c": {"300 K": [-471, -282, -129, -68], "600 K": [-610, -416, -238, -121], "900 K": [-308, -496, -315, -159]}}, "conductivity_over_relaxation_time_1e18_per_ohm_m_s": {"300 K": [0.062, 0.59, 5.2, 34], "600 K": [0.05, 0.49, 4.6, 33], "900 K": [0.066, 0.41, 3.9, 30]}, "conductivity_over_relaxation_time_by_axis_1e18_per_ohm_m_s": {"a": {"300 K": [0.083, 0.79, 6.8, 40], "600 K": [0.065, 0.64, 5.8, 38], "900 K": [0.081, 0.52, 4.8, 35]}, "c": {"300 K": [0.02, 0.2, 2.0, 22], "600 K": [0.02, 0.2, 2.0, 22], "900 K": [0.035, 0.21, 2.1, 21]}}, "undoped_seebeck_coefficient_microvolt_per_K": {"600 K": 156, "900 K": 84}, "undoped_seebeck_coefficient_with_scattering_by_density_of_states_microvolt_per_K": {"600 K": 437, "900 K": 306}, "undoped_seebeck_coefficient_by_axis_microvolt_per_K": {"a": {"600 K": 108, "900 K": 68}, "c": {"600 K": 349, "900 K": 147}}, "undoped_conductivity_over_relaxation_time_1e18_per_ohm_m_s": {"600 K": 0.0024, "900 K": 0.056}, "undoped_conductivity_over_relaxation_time_by_axis_1e18_per_ohm_m_s": {"a": {"600 K": 0.0029, "900 K": 0.067}, "c": {"600 K": 0.0014, "900 K": 0.033}}, "undoped_carriers_of_each_sign_per_cm3": {"600 K": 1.8e+16, "900 K": 5.4e+17}, "fermi_level_above_the_conduction_band_bottom_eV": {"300 K": [-0.06, 0.0, 0.1, 0.3], "600 K": [-0.2, -0.08, 0.06, 0.28], "900 K": [-0.35, -0.19, 0.0, 0.25]}, "conductivity_mass_in_electron_masses": {"300 K": [0.46, 0.48, 0.54, 0.83], "600 K": [0.57, 0.57, 0.62, 0.86], "900 K": [0.68, 0.69, 0.72, 0.93]}, "seebeck_mass_in_electron_masses": {"300 K": [0.7, 0.75, 0.91, 1.6], "600 K": [0.94, 0.95, 1.0, 1.6], "900 K": [1.2, 1.2, 1.2, 1.6]}, "highest_power_factor_over_relaxation_time_1e10_W_per_m_K2_s": {"300 K": 8.0, "600 K": 28, "900 K": 50}, "doping_at_that_power_factor_per_cm3": {"300 K": 1e+21, "600 K": 1e+21, "900 K": 1e+21}, "seebeck_coefficient_at_that_power_factor_microvolt_per_K": {"300 K": -49, "600 K": -92, "900 K": -128}, "with_a_coefficient_of_at_least_100_microvolt_per_K": {"highest_power_factor_over_relaxation_time_1e10_W_per_m_K2_s": {"300 K": 6.7, "600 K": 27}, "doping_at_that_power_factor_per_cm3": {"300 K": 9e+19, "600 K": 8e+20}, "seebeck_coefficient_at_that_power_factor_microvolt_per_K": {"300 K": -118, "600 K": -100}}, "gap_of_these_bands_eV": 0.76}, "structure": {"cell": {"a": 7.616, "c": 6.668}, "sites": [["Ba", "6h", 0.8413, 0.6826, 0.25], ["Bi", "2c", "1/3", "2/3", 0.25], ["N", "2a", 0, 0, 0]], "relaxed_in": "r²SCAN+rVV10", "starting_structure": "a calculated one from the Materials Project"}, "ground_state": {"method": "r²SCAN+rVV10", "program": "dft", "energy_above_hull_meV_per_atom": 0, "magnetic_order": "none"}, "notes_on_the_results": {"notes": ["The undoped crystal's own electrons and holes change the coefficient by 10 μV/K or more up to 10¹⁸ per cm³ at 900 K, and the second set's often at heavier doping and lower temperature too. Those values hang on the gap, and on giving electrons and holes the same relaxation time. r²SCAN usually makes a gap too narrow. HSE06 gives these bands a gap of 0.99 eV.", "The bands have a gap of 0.76 eV, against a gap of 1.09 eV without spin–orbit coupling.", "Within 0.3 eV of their bottom, the conduction bands have minima at Γ (one valley), at Γ (one valley, 0.03 eV higher), at Γ (one valley, 0.22 eV higher) and at Γ (one valley, shared by 2 bands, 0.29 eV higher).", "The undoped values hang on the gap, and the coefficient above all on the assumption that electrons and holes have the same relaxation time. At 600 K they hold only for a perfect crystal, since a real one's defects can outnumber so few carriers. At 300 K the gap is too wide for the sums to give them.", "The highest power factor is sought among the dopings of 10¹⁷ to 10²¹ per cm³ that give the coefficient the carriers' own sign, and leave the Fermi level within 0.5 eV of the gap. At 300, 600 and 900 K it is still rising at one of those limits. At 300 and 600 K its coefficient is under 100 μV/K in size, so the carriers' own conduction of heat would leave a poor thermoelectric.", "The remaining notes are on the crystal's structure and ground state.", "Learned potentials relaxed some other structures of this formula and put them higher, and DFT didn't calculate them, so one may still be lower."]}, "run_times": {"this_property": ["r²SCAN single point, 2 runs (10 atoms): 8 s (36 k-points) and 10 s (150 k-points) on 4 vCPUs (AMD EPYC).", "r²SCAN single point with band energies, 2 runs (10 atoms, 36 k-points): 7 s (bands at 3 k-points) and 13 s (bands at 28 k-points) on 4 vCPUs (AMD EPYC).", "r²SCAN+SOC single point with band energies, 3 runs (10 atoms, 36 k-points): from 12 s (bands at 9 k-points) to 17 s (bands at 20 k-points) on 16 vCPUs (AMD EPYC), summing to 43 s.", "r²SCAN+SOC single point with band energies (10 atoms, 36 k-points, bands at 3 k-points): 20 s on 4 vCPUs (AMD EPYC).", "BoltzTraP2, band interpolation and Boltzmann transport (10 atoms, 13 bands, 48 irreducible k-points): 8 s on 4 vCPUs (Intel Xeon).", "BoltzTraP2, band interpolation and search for valleys (10 atoms, 13 bands, 48 irreducible k-points): 5 s on 4 vCPUs (Intel Xeon).", "Together these used 16 vCPU-minutes."]}}